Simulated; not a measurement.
{"formula": "Tm2CoGe2", "space_group": "C2/m", "property": "magnetic moments under pressure", "method": {"name": "r²SCAN, from cells of slightly less and more volume with the shape and atoms relaxed, at 0 K", "program": "our DFT code", "known_error": "In our tests of r²SCAN on three strongly magnetic metals, the net moment's fall with pressure was within 12% of the measured one in two of them, but three times too small in YFe₂, and in 29 crystals whose d ln m/d ln V was 1 or more, another meta-GGA found no magnetic order in half, and typically differed by a factor of two in the rest; none of those tests used our PAW files with 4f in the core."}, "notes": ["The remaining notes are on the crystal's structure and ground state.", "Tm is calculated as trivalent, with its 4f electrons held in the core, so their moment and levels are left out. Its PAW file is pslibrary's, regenerated with an added f projector that was set by agreement with VASP.", "r²SCAN puts the magnetic metals Cr, Fe and Co too low in energy beside many of their compounds, so one that has been made can seem unstable, most of all where that element is among its competing phases."], "caution": "The crystal's structure or ground state is in some doubt; see the notes after the results.", "structure": {"cell": {"a": 10.218, "b": 4.131, "c": 10.017, "beta": 117.27}, "sites": [["Tm", "4i", 0.0075, 0, 0.3334], ["Tm", "4i", 0.1895, 0, 0.1164], ["Co", "4i", 0.2724, 0, 0.6589], ["Ge", "4i", 0.3445, 0, 0.4398], ["Ge", "4i", 0.4853, 0, 0.1211]], "relaxed_in": "r²SCAN", "starting_structure": "a calculated one from the Materials Project"}, "values": {"log_moment_slope_with_log_volume": 9.35, "hydrostatic_bulk_modulus_GPa": 99.8}, "ground_state": {"method": "r²SCAN", "program": "our DFT code", "energy_above_hull_meV_per_atom": 14, "magnetic_order_without_4f_moments": "antiferromagnetic"}, "notes_on_the_results": {"notes": ["With 2% less and more volume (steps of 0.02 in ln V), and the shape and atoms relaxed, in the same magnetic order, the pressure changes by +2.09 and −1.90 GPa, which is a bulk modulus of 99.8 GPa. Each 1% of volume changes a by 0.36%, b by 0.28% and c by 0.38%, and the angles too.", "The integral of the spin density's size, which is 0.21 μB per atom, changes by −20.62% when squeezed and by +16.78% when stretched, so d ln m/d ln V is 9.35.", "The remaining notes are on the crystal's structure and ground state.", "DFT often gives a metal weak moments, outside its 4f shells, that the real one lacks, so this one's may not be real."]}, "run_times": {"this_property": ["Our DFT code, r²SCAN relaxation in a fixed cell, 8 runs (20 atoms, 240 k-points, spin-polarised): from 1.7 min (3 steps) to 3.5 min (4 steps) on 16 vCPUs (AMD EPYC), summing to 20 min."]}}